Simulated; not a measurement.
{"property": "hyperfine couplings of a paramagnetic defect, as ESR and ENDOR would see them", "host": "wurtzite GaN", "formula": "GaN", "defect": "an interstitial Rh", "symbol": "Rh_i", "charge": 2, "spin_S": "1/2", "method": "Every coupling is calculated by DFT, and not measured, in the plane-wave PAW program VASP 6.6.1 (a patched build), with the tensors as in Szász, Hornos, Marsman and Gali (Phys. Rev. B 88, 075202). Each is under its method's name: the screened hybrid HSE06; DD-PBE0, an unscreened hybrid with a share of 1/ε∞ = 0.184 of exact exchange (with ε∞ from r²SCAN in our DFT code); the meta-GGA r²SCAN; or the GGA PBEsol. With less exact exchange a trapped carrier tends to spread further. The cell has 156 sites, on r²SCAN's lattice from our DFT code, with the Γ point alone, a cutoff of 405 eV and the PAW files Ga_d_GW, N and Rh_sv_GW. The starting structure and the spin came from an earlier search over sites, shapes and spins, in r²SCAN and HSE06 in our DFT code. HSE06 relaxed it at that spin, aiming at forces under 0.05 eV/Å. Each method was then made self-consistent at that one structure and spin, from HSE06's orbitals. To show the one k-point's error, which is probably smaller in the hybrids, PBEsol was also run on a 2×2×2 Monkhorst–Pack mesh. The contact term includes VASP's perturbative term for the core's polarisation at N and Rh, which VASP finds with a GGA's potential in every method. It leaves out the frozen core's polarisation at Ga. The calculation is scalar-relativistic, with no spin–orbit coupling, and so has no g shift and no orbital term. It has no vibrations either. Nuclear spins, moments and abundances are from EasySpin's table, after Stone (IAEA INDC(NDS)-0658 and 0650).", "lab_check": "For transition-metal guests' own nuclei, the method missed its check against 28 measured couplings: HSE06's median error in a coupling's size was 39%, with 8 within 30%. DD-PBE0's was 39%, r²SCAN's 51% and PBEsol's 48%. Even the 16 d³ and d⁵ ions of V to Fe, which have little orbital moment, were all too small in size in HSE06, by 30 to 57%. The 5 d⁷ and d⁸ ions of Co, Ni and Cu, whose orbital term is left out, were all too large, by 15 to 216%. For nuclei other than transition-metal guests' own, the method passed its check against 73 measured couplings of 45 centres: HSE06's median error in a coupling's size was 7%, with 65 within 30%. DD-PBE0's was 7%, r²SCAN's 10% and PBEsol's 19%. HSE06's median error in 16 measured quadrupole couplings' sizes was 8%, and 58 of 71 centres had the point group of their source's model. Signs weren't checked, and many of the measured values were read from abstracts or from others' tables. Another 8 measured centres have no finished calculation.", "known_error": "In tests in HSE06 on a few centres, the largest coupling of the atom with the most spin changed by up to 7% in a cell twice as large (5 centres, in SiC, AlN, Si₃N₄ and HfO₂), by up to 3% with a higher cutoff and finer grids (9 centres), and by under 1% when relaxed further (10). In the first two of those tests, weaker couplings changed by up to 11% and 6%. All of those were at the Γ point. For five more centres in smaller cells of InGaZnO₄, In₂O₃ and ZnO, three of them at a mean-value point, the higher cutoff and finer grids changed none by over 4%. In narrower gaps the spin reaches further, and the errors are larger: for Se⁺ in Si, in PBEsol, 512 sites on a mesh changed the nearest Si's coupling by about 20%, and a weaker one by over a factor of two. Each PAW file was tested on a few small radicals or free ions, against all-electron X2C in PySCF in the same functional, with the coupling's operator by our own code. Each isotope below has VASP's error in a for the worst test with s-like spin, and for the worst with pure p or d spin, whose a comes from polarisation alone, where there was such a test. Those errors are percentages of the all-electron HSE06 value, and a positive one lies on the side away from zero. With p or d spin, much of r²SCAN's and PBEsol's difference from HSE06 in a is this error in the core's treatment, so b and the atoms' spins compare the functionals more fairly. The field gradients weren't tested in that way. Quadrupole couplings of B, Zn, Ga, Ge and In may be somewhat off. Searching 47 defects again, with three times the random moves, found a state that was over 0.1 eV lower at 5 of their 154 stable charges (3%), all in oxides.", "definitions": "Couplings are for H = S·A·I, with the state's whole spin S, and include the sign of the isotope's magnetic moment. The isotropic part a is the contact term. The axial part b is half of the dipolar principal value of largest size, so an axial tensor has a + 2b along its axis and a − b across it. At g = 2, 28.0 MHz splits a line by 1 mT. Vzz is the electric field gradient's principal value of largest size, and η is |Vxx − Vyy|/|Vzz|. In the methods other than HSE06, b and Vzz are from the principal values whose axes lie nearest to HSE06's. An atom's spin is the net spin, in electrons, of all the space that is nearer to it than to any other atom, so a vacancy's is shared among its neighbours. The parts by angular momentum are those within its PAW sphere, which misses much of a diffuse orbital and can take in some of a neighbour's. Places are in Å from the defect's middle. They and the axes are in the Cartesian frame of the primitive cell below. A small v is a vacancy.", "notes": ["Spin lies in the d shell of Rh. Except in high-spin d⁵ and octahedral d³, the missing orbital term can change its couplings by up to a factor of three, or even their sign.", "A list of an atom's neighbours stops at twelve, so more can lie within its range of lengths."], "structure_in_HSE06": {"in_words": "One Rh lies between the sites, with 6 N at 2.15 to 2.41 Å and 6 Ga at 2.29 to 2.72 Å.", "atoms_as_element_x_y_z_spin": ["Rh 0.00 0.00 0.00 0.67", "N -0.02 1.80 1.18 0.00", "N -1.58 -0.89 1.18 0.00", "N -0.01 -1.78 -1.33 0.01", "N 1.54 0.90 -1.33 0.01", "N 1.66 -0.96 1.24 0.10", "Ga 1.86 -1.07 -0.81 0.00", "Ga -0.09 2.11 -0.91 0.00", "Ga -1.87 -0.98 -0.91 0.00", "N -1.68 0.97 -1.43 0.14", "Ga 0.02 -1.90 1.90 0.00", "Ga 1.66 0.94 1.91 0.00", "Ga -1.68 0.97 1.91 0.00"]}, "spin_on_all_atoms_by_element": {"HSE06": {"Ga": 0.04, "N": 0.29, "Rh": 0.67}, "DD-PBE0": {"Ga": 0.04, "N": 0.3, "Rh": 0.65}, "r²SCAN": {"Ga": 0.05, "N": 0.3, "Rh": 0.65}, "PBEsol": {"Ga": 0.07, "N": 0.35, "Rh": 0.58}, "PBEsol on the mesh": {"Ga": 0.06, "N": 0.35, "Rh": 0.58}}, "isotopes": {"¹⁰³Rh": {"I": "1/2", "γ/2π_MHz/T": -1.348, "natural_abundance_percent": 100.0, "tests_on_radicals": {"with pure d spin": {"all_electron_a_in_HSE06_MHz": 95.3, "VASP's_error_percent": {"HSE06": 2, "r²SCAN": 7, "PBEsol": 1}}}}, "⁶⁹Ga": {"I": "3/2", "γ/2π_MHz/T": 10.248, "Q_barn": 0.171, "natural_abundance_percent": 60.108, "tests_on_radicals": {"with s-like spin": {"all_electron_a_in_HSE06_MHz": 1783, "VASP's_error_percent": {"HSE06": -1, "r²SCAN": -3, "PBEsol": 0}}, "with pure p spin": {"all_electron_a_in_HSE06_MHz": -310, "VASP's_error_percent": {"HSE06": 22, "r²SCAN": 31, "PBEsol": 5}}, "VASP's_error_in_b_in_HSE06_percent": -2}}, "¹⁴N": {"I": "1", "γ/2π_MHz/T": 3.078, "Q_barn": 0.02044, "natural_abundance_percent": 99.632, "tests_on_radicals": {"with s-like spin": {"all_electron_a_in_HSE06_MHz": 127, "VASP's_error_percent": {"HSE06": 2, "r²SCAN": 13, "PBEsol": 5}}, "with pure p spin": {"all_electron_a_in_HSE06_MHz": 26.2, "VASP's_error_percent": {"HSE06": 6, "r²SCAN": 67, "PBEsol": 22}}, "VASP's_error_in_b_in_HSE06_percent": 3}}}, "about_the_shells": "No symmetry was imposed on the runs. The approximate point group has those of the crystal's operations that keep the nearby atoms within 0.07 Å (0.2 Å in a flexible network, if its bonds match), and the main spins and their couplings within 15%, in HSE06 or on a mesh if one was run. Spins and tensors are averaged over it, since the supercell and its k-point often have less symmetry than the defect. Where they split like nuclei by more than that, the group found is too low. A shell is the nuclei of one element that lie about as far from the defect's middle and whose principal values match within about 5% of the largest, by symmetry or by chance. Its values are their mean, and its place, neighbours and axis are those of one of them. Only the defect's own atoms, those with the most spin and the most strongly coupled are given, and none that lies nearly as close to the defect's image in the next cell. The values are for one frozen structure, whose spin can be gathered on fewer atoms than ESR finds. A real centre that hops or tunnels between like distortions shows their average, and one on another of the host's sites may differ.", "approximate_point_group": "Cs", "shells": [{"nucleus": "¹⁰³Rh", "count": 1, "role": "the defect's own and the one with the most spin in HSE06", "place_Å": "0.00 0.00 0.00", "neighbours": "6 N at 2.15 to 2.41 Å and 6 Ga at 2.29 to 2.72 Å", "spin_on_each_atom": {"HSE06": 0.667, "DD-PBE0": 0.651, "r²SCAN": 0.651, "PBEsol": 0.581, "PBEsol on the mesh": 0.582}, "spin_in_its_sphere_in_HSE06": {"s": 0.003, "p": -0.002, "d": 0.662}, "isotropic_a_MHz": {"HSE06": 38.2, "DD-PBE0": 35.0, "r²SCAN": 46.9, "PBEsol": 15.8, "PBEsol on the mesh": 17.3}, "core's_part_of_a_in_HSE06_MHz": 13.9, "axial_b_MHz": {"HSE06": -21.5, "DD-PBE0": -21.2, "r²SCAN": -19.4, "PBEsol": -19.9, "PBEsol on the mesh": -19.9}, "principal_values_in_HSE06_MHz": [61.0, 58.5, -4.87], "axis_of_b_in_HSE06": "0.71 -0.41 0.58"}, {"nucleus": "⁶⁹Ga", "count": 1, "place_Å": "3.24 -1.88 1.88", "from_the_nearest_atom_with_the_most_spin_Å": 4.19, "neighbours": "4 N at 1.94 Å", "spin_on_each_atom": {"HSE06": 0.025, "DD-PBE0": 0.025, "r²SCAN": 0.027, "PBEsol": 0.029, "PBEsol on the mesh": 0.028}, "spin_in_its_sphere_in_HSE06": {"s": 0.008, "p": 0.019, "d": 0.003}, "isotropic_a_MHz": {"HSE06": 149, "DD-PBE0": 156, "r²SCAN": 182, "PBEsol": 191, "PBEsol on the mesh": 180}, "axial_b_MHz": {"HSE06": 12.7, "DD-PBE0": 13.1, "r²SCAN": 13.6, "PBEsol": 14.1, "PBEsol on the mesh": 14.1}, "principal_values_in_HSE06_MHz": [175, 136, 136], "axis_of_b_in_HSE06": "0.83 -0.48 0.28", "quadrupole_coupling_eQVzz/h_MHz": {"HSE06": 11.9, "DD-PBE0": 11.9, "r²SCAN": 11.4, "PBEsol": 12.0, "PBEsol on the mesh": 11.8}, "η_in_HSE06": 0.07}, {"nucleus": "¹⁴N", "count": 1, "place_Å": "-1.68 0.97 -1.43", "from_the_nearest_atom_with_the_most_spin_Å": 2.41, "neighbours": "4 Ga at 1.95 to 2.02 Å and 1 Rh at 2.41 Å", "spin_on_each_atom": {"HSE06": 0.138, "DD-PBE0": 0.139, "r²SCAN": 0.142, "PBEsol": 0.144, "PBEsol on the mesh": 0.145}, "spin_in_its_sphere_in_HSE06": {"s": 0.016, "p": 0.093}, "isotropic_a_MHz": {"HSE06": 44.4, "DD-PBE0": 44.4, "r²SCAN": 50.3, "PBEsol": 46.8, "PBEsol on the mesh": 44.3}, "core's_part_of_a_in_HSE06_MHz": -6.46, "axial_b_MHz": {"HSE06": 6.85, "DD-PBE0": 6.88, "r²SCAN": 6.96, "PBEsol": 6.76, "PBEsol on the mesh": 6.85}, "principal_values_in_HSE06_MHz": [58.1, 37.7, 37.3], "axis_of_b_in_HSE06": "0.69 -0.40 0.60", "quadrupole_coupling_eQVzz/h_MHz": {"HSE06": -0.7, "DD-PBE0": -0.7, "r²SCAN": -0.68, "PBEsol": -0.69, "PBEsol on the mesh": -0.69}, "η_in_HSE06": 0.06}, {"nucleus": "¹⁴N", "count": 1, "place_Å": "1.66 -0.96 1.24", "from_the_nearest_atom_with_the_most_spin_Å": 2.28, "neighbours": "4 Ga at 1.94 to 2.06 Å and 1 Rh at 2.28 Å", "spin_on_each_atom": {"HSE06": 0.105, "DD-PBE0": 0.106, "r²SCAN": 0.108, "PBEsol": 0.112, "PBEsol on the mesh": 0.112}, "spin_in_its_sphere_in_HSE06": {"s": 0.014, "p": 0.068}, "isotropic_a_MHz": {"HSE06": 39.3, "DD-PBE0": 39.3, "r²SCAN": 43.8, "PBEsol": 40.9, "PBEsol on the mesh": 38.4}, "core's_part_of_a_in_HSE06_MHz": -4.59, "axial_b_MHz": {"HSE06": 5.08, "DD-PBE0": 5.13, "r²SCAN": 5.19, "PBEsol": 5.13, "PBEsol on the mesh": 5.19}, "principal_values_in_HSE06_MHz": [49.5, 34.3, 34.3], "axis_of_b_in_HSE06": "0.72 -0.42 0.55", "quadrupole_coupling_eQVzz/h_MHz": {"HSE06": 0.75, "DD-PBE0": 0.78, "r²SCAN": 0.74, "PBEsol": 0.88, "PBEsol on the mesh": 0.88}, "η_in_HSE06": 0.6}, {"nucleus": "⁶⁹Ga", "count": 2, "place_Å": "-1.87 -0.98 -0.91", "from_the_nearest_atom_with_the_most_spin_Å": 2.3, "neighbours": "4 N at 1.82 to 2.11 Å and 1 Rh at 2.30 Å", "spin_on_each_atom": {"HSE06": -0.004, "DD-PBE0": -0.003, "r²SCAN": -0.003, "PBEsol": -0.001, "PBEsol on the mesh": -0.001}, "spin_in_its_sphere_in_HSE06": {"s": -0.002, "p": -0.002}, "isotropic_a_MHz": {"HSE06": -44.4, "DD-PBE0": -41.0, "r²SCAN": -33.0, "PBEsol": -27.2, "PBEsol on the mesh": -27.9}, "axial_b_MHz": {"HSE06": 2.63, "DD-PBE0": 2.53, "r²SCAN": 2.41, "PBEsol": 2.13, "PBEsol on the mesh": 2.06}, "principal_values_in_HSE06_MHz": [-48.8, -45.3, -39.1], "axis_of_b_in_HSE06": "0.69 -0.30 0.66", "quadrupole_coupling_eQVzz/h_MHz": {"HSE06": -66.6, "DD-PBE0": -66.5, "r²SCAN": -65.9, "PBEsol": -65.7, "PBEsol on the mesh": -65.7}, "η_in_HSE06": 0.32}, {"nucleus": "⁶⁹Ga", "count": 1, "place_Å": "-1.63 0.95 -3.40", "from_the_nearest_atom_with_the_most_spin_Å": 3.88, "neighbours": "4 N at 1.92 to 1.96 Å", "spin_on_each_atom": {"HSE06": 0.009, "DD-PBE0": 0.009, "r²SCAN": 0.009, "PBEsol": 0.011, "PBEsol on the mesh": 0.011}, "spin_in_its_sphere_in_HSE06": {"s": 0.002, "p": 0.005, "d": 0.002}, "isotropic_a_MHz": {"PBEsol": 48.6, "PBEsol on the mesh": 32.1}, "axial_b_MHz": {"HSE06": 4.07, "DD-PBE0": 4.25, "r²SCAN": 4.36, "PBEsol": 4.8, "PBEsol on the mesh": 4.89}, "principal_values_in_HSE06_MHz": [37.3, 25.4, 24.9], "axis_of_b_in_HSE06": "-0.27 0.16 0.95", "quadrupole_coupling_eQVzz/h_MHz": {"HSE06": 12.2, "DD-PBE0": 12.1, "r²SCAN": 11.7, "PBEsol": 11.6, "PBEsol on the mesh": 11.7}, "η_in_HSE06": 0.48}, {"nucleus": "⁶⁹Ga", "count": 2, "place_Å": "-3.22 -1.84 1.83", "from_the_nearest_atom_with_the_most_spin_Å": 4.14, "neighbours": "4 N at 1.93 to 2.01 Å", "spin_on_each_atom": {"HSE06": 0.004, "DD-PBE0": 0.004, "r²SCAN": 0.004, "PBEsol": 0.004, "PBEsol on the mesh": 0.005}, "spin_in_its_sphere_in_HSE06": {"s": 0.002, "p": 0.003}, "isotropic_a_MHz": {"HSE06": 29.3, "DD-PBE0": 30.1, "r²SCAN": 36.2, "PBEsol": 32.0, "PBEsol on the mesh": 37.4}, "axial_b_MHz": {"HSE06": 1.8, "DD-PBE0": 1.88, "r²SCAN": 1.81, "PBEsol": 2.17, "PBEsol on the mesh": 2.16}, "principal_values_in_HSE06_MHz": [32.9, 27.6, 27.5], "axis_of_b_in_HSE06": "0.82 0.50 -0.28", "quadrupole_coupling_eQVzz/h_MHz": {"HSE06": 25.8, "DD-PBE0": 25.8, "r²SCAN": 25.2, "PBEsol": 25.6, "PBEsol on the mesh": 25.5}, "η_in_HSE06": 0.11}, {"nucleus": "⁶⁹Ga", "count": 1, "place_Å": "1.86 -1.07 -0.81", "from_the_nearest_atom_with_the_most_spin_Å": 2.29, "neighbours": "4 N at 1.82 to 2.07 Å and 1 Rh at 2.29 Å", "spin_on_each_atom": {"HSE06": -0.004, "DD-PBE0": -0.003, "r²SCAN": -0.003, "PBEsol": -0.002, "PBEsol on the mesh": -0.002}, "spin_in_its_sphere_in_HSE06": {"s": -0.002, "p": -0.001, "d": -0.001}, "isotropic_a_MHz": {"HSE06": -30.7, "DD-PBE0": -29.3, "r²SCAN": -23.8, "PBEsol": -24.2, "PBEsol on the mesh": -25.0}, "axial_b_MHz": {"HSE06": 1.51, "DD-PBE0": 1.53, "r²SCAN": 1.35, "PBEsol": 1.57, "PBEsol on the mesh": 1.58}, "principal_values_in_HSE06_MHz": [-32.5, -31.9, -27.7], "axis_of_b_in_HSE06": "0.56 -0.32 0.76", "quadrupole_coupling_eQVzz/h_MHz": {"HSE06": -67.4, "DD-PBE0": -67.2, "r²SCAN": -66.7, "PBEsol": -66.5, "PBEsol on the mesh": -66.5}, "η_in_HSE06": 0.17}], "agreement_between_methods": {"about": "Each is against HSE06. The overlap is 1 − Σ|s − s′|/Σ(|s| + |s′|) over all atoms, and is 1 where their spins are the same. The counts and the mean are over the shells above that have a principal value of 5 MHz or more in HSE06, and the mean is of the changes' sizes, in the principal value whose axis lies nearest to that of HSE06's largest.", "DD-PBE0": {"overlap_of_the_atoms'_spins": 0.98, "shells_with_the_same_sign_of_a": "8 of 8", "same_strongest_shell": true, "mean_change_in_the_largest_principal_value_percent": 5}, "r²SCAN": {"overlap_of_the_atoms'_spins": 0.98, "shells_with_the_same_sign_of_a": "8 of 8", "same_strongest_shell": true, "mean_change_in_the_largest_principal_value_percent": 18}, "PBEsol": {"overlap_of_the_atoms'_spins": 0.92, "shells_with_the_same_sign_of_a": "8 of 8", "same_strongest_shell": true, "mean_change_in_the_largest_principal_value_percent": 25}}, "host_crystal": {"space_group": "P6_3mc", "primitive_cell_Å": ["3.1839 0.0000 0.0000", "-1.5920 2.7574 0.0000", "0.0000 0.0000 5.1846"], "supercell_matrix": [[3, -1, 1], [-2, -3, 2], [1, -2, -2]], "nearest_image_Å": 12.6}, "run_times": ["a rough start in PBEsol or PBEsol+U, an HSE06 relaxation, and the couplings in HSE06 and then in the three other methods, and in PBEsol on a mesh, in VASP (157 atoms): 8,601 s on 32 vCPUs (Intel Xeon)."]}